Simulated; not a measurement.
{"formula": "SrPd2SnSb", "space_group": "P4/nmm", "property": "Mössbauer parameters", "of": {"nucleus": "119Sn"}, "method": {"name": "r²SCAN", "program": "dft", "known_error": "In our tests its isomer shifts missed 27 measured ones by 0.12 mm/s on average, and its splittings were typically a quarter off, and too large for tin(II)."}, "notes": ["The parameters are for atoms at rest. Velocities are for the γ ray of 23.87 keV. The splitting has the sign of eQVzz, for the excited level's tabulated quadrupole moment Q of −132 mb (Stone, IAEA, INDC(NDS)-0833, 2021).", "The isomer shift is against CaSnO₃ or SnO₂, from the density at the nucleus by a straight line that is fitted to the measured shifts of 27 sites. How well it ranks similar crystals hasn't been tested.", "Spin–orbit coupling is left out, which can move the gradients at and beside Sn and Sb. In our tests it moved some heavy elements' by next to nothing, and Bi's in Bi₂Se₃ by over half."], "values": {"sites": {"Sn": {"isomer_shift_mm_per_s": 1.85, "quadrupole_splitting_mm_per_s": 0.99, "Vzz_1e21_V_per_m2": -12.0, "asymmetry": 0, "Vzz_axis": "along c"}}}, "structure": {"origin_choice": 2, "cell": {"a": 4.594, "c": 10.96}, "sites": [["Sr", "2c", 0.25, 0.25, 0.2413], ["Pd", "2a", 0.75, 0.25, 0], ["Pd", "2c", 0.25, 0.25, 0.6309], ["Sn", "2b", 0.75, 0.25, 0.5], ["Sb", "2c", 0.25, 0.25, 0.8722]], "relaxed_in": "r²SCAN", "starting_structure": "a calculated one from the Open Quantum Materials Database"}, "ground_state": {"method": "r²SCAN", "program": "dft", "energy_above_hull_meV_per_atom": 0, "magnetic_order": "none"}, "notes_on_the_results": {"notes": ["By Löwdin's projections, Sn's valence shell holds 1.37 s and 2.73 p electrons, of which the p orbital along the axis of Vzz holds 1.05 electrons, and the two across it 0.84 each on average. These counts move charge from anions to cations, so they compare only between sites with like neighbours, and to about 0.03 electron. In our tests such counts followed large changes of a gradient, but not always those of about 10%. In a few test crystals an s electron was worth about +3.6 mm/s of shift, and a p electron −0.4."]}, "run_times": {"this_property": ["r²SCAN single point with electric field gradients (10 atoms, 1,620 k-points): 19 s on 16 vCPUs (AMD EPYC).", "r²SCAN single point with electric field gradients (10 atoms, 784 k-points): 29 s on 4 vCPUs (AMD EPYC).", "r²SCAN single point (10 atoms, 384 k-points): 32 s on 4 vCPUs (AMD EPYC).", "Together these used 9.1 vCPU-minutes."]}}